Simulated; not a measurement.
{"formula": "YPt2In", "space_group": "P2_1/m", "property": "relaxed structure and formation energy", "method": {"name": "r²SCAN", "program": "our DFT code", "known_error": "On alloys and other crystals with few anions or none in our tests, it missed measured formation enthalpies by 0.05 eV per atom and volumes by 1.5% on average. Its competing phases and elements may have used any of our builds. Put on one zero, their energies agreed within 0.13 meV per atom in nine of ten, but about one magnetic run in fifty ended in another state."}, "notes": ["A learned potential took the relaxation's first steps, and DFT finished it. No distortion of lower symmetry was looked for, except any that an order of spins or orbitals brings, so the crystal may be unstable against one.", "The values with spin–orbit coupling rest on a further run, with no atom moved. All the others leave it out. In our tests on six compounds, our DFT code and VASP differed by 0.01 eV per atom on average in the coupling's effect on the formation energy.", "The hull is built from a list of measured and predicted phases of these elements, in the same method. Most of those were relaxed by a learned potential and then loosely by DFT, which in a few left the potential's cell as it was.", "In our tests the cohesive energies of 22 transition metals missed by 0.4 eV per atom on average, and a compound carries its elements' errors in proportion.", "The states at the Fermi level are averaged over about 0.1 eV.", "A label such as Pt1 counts that element's sites, in the structure's order.", "The formation energy is relative to hcp Y (ferromagnetic in r²SCAN, unlike the real metal; the moments lower that metal by about 40 meV per Y atom), fcc Pt and tetragonal In."], "values": {"formation_energy_eV_per_atom": -1.035, "energy_above_hull_meV_per_atom": 38, "cohesive_energy_eV_per_atom": 5.51, "band_gap_eV": 0.0, "states_at_fermi_level_per_eV_per_atom": 0.43, "unenhanced_sommerfeld_coefficient_mJ_per_K2_per_mol_of_atoms": 1.0, "density_g_per_cm3": 12.21, "volume_Å3_per_atom": 20.19, "magnetic_order": "none", "formation_energy_with_spin_orbit_eV_per_atom": -0.998, "band_gap_with_spin_orbit_eV": 0.0, "states_at_fermi_level_with_spin_orbit_per_eV_per_atom": 0.45, "dimensions_of_bonding": 3, "is_polar": false, "nearest_neighbours_Å": {"Pt–In": 2.76, "Y–Pt": 2.97}, "neighbours": {"Y": "7 Pt at 2.97 to 3.10 Å, 4 In (2 at 3.44, 1 at 3.48 and 1 at 3.52 Å) and 2 Y at 3.62 Å", "Pt1": "4 In (1 at 2.76, 2 at 2.81 and 1 at 3.01 Å), 3 Pt (2 at 2.79 and 1 at 3.06 Å) and 3 Y (1 at 2.98 and 2 at 3.00 Å)", "Pt2": "3 In (2 at 2.78 and 1 at 3.03 Å), 3 Pt (2 at 2.79 and 1 at 3.06 Å) and 4 Y (3 at 2.97 and 1 at 3.10 Å)", "In": "7 Pt at 2.76 to 3.03 Å, 4 Y (2 at 3.44, 1 at 3.48 and 1 at 3.52 Å) and 2 In at 3.44 Å"}, "lowest_mixture_of_other_formulas": [{"formula": "YPt2", "space_group": "Cmcm", "share_of_atoms": 0.375, "formation_energy_eV_per_atom": -1.216, "structure_is_from": "our own calculations"}, {"formula": "YPt4In4", "space_group": "P6_3/mmc", "share_of_atoms": 0.375, "formation_energy_eV_per_atom": -0.824, "structure_is_by_analogy": true}, {"formula": "YPtIn", "space_group": "P-62m", "share_of_atoms": 0.25, "formation_energy_eV_per_atom": -1.126, "structure_is_from": "the Materials Project"}], "energy_above_that_mixture_meV_per_atom": 11}, "structure": {"cell": {"a": 5.66, "b": 4.353, "c": 6.981, "beta": 110.13}, "sites": [["Y", "2e", 0.2278, 0.25, 0.4289], ["Pt", "2e", 0.6585, 0.25, 0.8225], ["Pt", "2e", 0.6697, 0.25, 0.2634], ["In", "2e", 0.1732, 0.25, 0.9107]], "relaxed_in": "r²SCAN", "before_relaxation": {"source": "a calculated one from the Alexandria database", "space_group": "P2_1/m", "cell": {"a": 5.678, "b": 4.444, "c": 6.952, "beta": 110.41}, "sites": [["Y", "2e", 0.2268, 0.25, 0.4282], ["Pt", "2e", 0.662, 0.25, 0.8217], ["Pt", "2e", 0.6669, 0.25, 0.2663], ["In", "2e", 0.1789, 0.25, 0.9093]]}}, "notes_on_the_results": {"notes": ["The crystal lies 38 meV per atom above another structure of this formula, one from the Materials Project in space group P6_3/mmc. That structure has a formation energy of −1.073 eV per atom and 20.2 Å³ per atom, and is listed with 8 atoms in its primitive cell. On its own mesh of k-points, that structure's gap is zero in r²SCAN. The Materials Project or the COD lists a sample in that space group.", "The YPt₂ in the mixture lies 45 meV per atom below a measured form, which is in space group Fd-3m (COD 2310882).", "No lower state came from starting with parallel spins."]}, "run_times": {"relaxation_and_ground_state": ["The learned potential PET-MAD, first guess at the structure, which DFT may not use (8 atoms): 15 s on 4 vCPUs (AMD EPYC).", "Our DFT code, r²SCAN single point, 4 runs (8 atoms): from 9 s (60 k-points, spin-polarised) to 16 s (200 k-points, spin-polarised, light settings) on 4 vCPUs (AMD EPYC), summing to 49 s.", "Our DFT code, r²SCAN single point (8 atoms, 560 k-points): 10 s on 16 vCPUs (AMD EPYC).", "Our DFT code, r²SCAN relaxation, 2 runs (8 atoms): 12 s (240 k-points, 7 steps) and 18 s (560 k-points, 5 steps) on 16 vCPUs (AMD EPYC).", "Our DFT code, r²SCAN single point with band energies (8 atoms, 270 k-points, bands at 388 k-points): 11 s on 16 vCPUs (AMD EPYC).", "Our DFT code, r²SCAN single point with density of states (8 atoms, 120 k-points, 960-point k-mesh for the density of states): 9 s on 16 vCPUs (AMD EPYC).", "Our DFT code, r²SCAN+SOC single point with density of states (8 atoms, 120 k-points, 960-point k-mesh for the density of states): 37 s on 16 vCPUs (AMD EPYC).", "Together these used 30 vCPU-minutes."]}}